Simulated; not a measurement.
{"formula": "Sr2YNi2AlO7", "space_group": "Ima2", "property": "magnetic ordering temperature, exchange couplings and magnons", "method": {"name": "r²SCAN linear response, with a classical Monte Carlo", "program": "The DFT code and UppASD 6.0.2"}, "notes": ["The spins are turned slightly, with all the electrons free to relax, and the energy is mapped on E = −Σ J e·e over pairs of unit vectors, so a positive J favours parallel spins.", "The magnons are from linear spin-wave theory without anisotropy.", "The response leaves out the U with which the crystal was relaxed.", "The Curie–Weiss temperature is much rougher than an ordering temperature, and can have the wrong sign where couplings compete.", "A coupling's neighbours are the number of such pairs that an atom of its first site has, on average.", "With the same couplings, quantum spins S would have mean-field and Curie–Weiss temperatures (S + 1)/S times as large as these classical ones.", "The remaining notes are on the crystal's structure and ground state.", "In our tests on oxides of divalent Mn or Ni, the gap in r²SCAN with a U was mostly too narrow, by up to 1.8 eV.", "r²SCAN+U can choose the wrong magnetic order, or give one to a crystal that really has none."], "structure": {"cell": {"a": 21.712, "b": 5.614, "c": 5.481}, "sites": [["Sr", "8c", 0.1515, 0.0161, 0], ["Y", "4a", 0, 0, -0.005], ["Ni", "8c", 0.0836, 0.4993, 0.0022], ["Al", "4b", 0.25, 0.5757, 0.9719], ["O", "4b", 0.25, 0.6656, 0.6601], ["O", "8c", 0.0636, 0.2316, 0.2348], ["O", "8c", 0.0703, 0.7309, 0.2721], ["O", "8c", 0.1785, 0.0578, 0.5218]], "relaxed_in": "r²SCAN+U (U = 2.4 eV on Ni)", "starting_structure": "a calculated one from the Materials Project"}, "values": {"neel_temperature_K": 111, "mean_field_temperature_K": 183, "curie_weiss_temperature_K": -253, "model_keeps_the_order": true, "magnon_bandwidth_meV": 51, "fastest_magnon_speed_km_per_s": 18, "mean_spins_with_what_they_induce_μB": {"Ni": 1.88}, "chief_couplings": [{"pair": "Ni–Ni", "distance_Å": 3.63, "neighbours": 1, "spins": "opposed", "J_meV": -10.9}, {"pair": "Ni–Ni", "distance_Å": 3.92, "neighbours": 2, "spins": "opposed", "J_meV": -12.3}, {"pair": "Ni–Ni", "distance_Å": 3.92, "neighbours": 2, "spins": "opposed", "J_meV": -9.1}, {"pair": "Ni–Ni", "distance_Å": 5.35, "neighbours": 4, "spins": "parallel", "J_meV": -1.4}, {"pair": "Ni–Ni", "distance_Å": 7.22, "neighbours": 1, "spins": "opposed", "J_meV": -1.9}, {"pair": "Ni–Ni", "distance_Å": 7.85, "neighbours": 4, "spins": "parallel", "J_meV": -0.6}]}, "ground_state": {"method": "r²SCAN+U", "program": "dft", "energy_above_hull_meV_per_atom": 54, "magnetic_order": "antiferromagnetic"}, "notes_on_the_results": {"notes": ["In this calculation it is an insulator.", "All of one atom's couplings add up to: Ni +47.3 meV. In such a sum each counts as positive where it favours this order. The model fades them out between 7 and 14 Å, and each sum is of the faded ones, though the chief couplings are given whole. In the model, parallel spins lie 56 meV per spin above this order, with the structure held.", "In the model this order is stable against every small turn, so no spiral, canting or other order lies lower.", "The response is on a k-mesh of 36 points, with a smearing of 0.05 eV.", "For Cr, Mn, Fe and Ni, r²SCAN's couplings are usually too strong (judging by Alaei et al., arXiv:2504.15764). Classical spins order too low, which partly hides that in the temperature."]}, "run_times": {"this_property": ["r²SCAN single point (52 atoms, 24 k-points, spin-polarised, light settings): 27 s on 16 vCPUs (AMD EPYC).", "r²SCAN single point with exchange couplings (52 atoms, 36 k-points, spin-polarised): 11 min on 16 vCPUs (Intel Xeon).", "UppASD, classical Heisenberg Monte Carlo temperature scan with the model's ground state and spin waves (8 spins and 560 couplings per cell, supercells of some thousands of spins): 2.5 min on 2 vCPUs (AMD EPYC).", "Together these used 3.1 vCPU-hours."]}}